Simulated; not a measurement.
{"formula": "CeAu4Si2", "space_group": "Cmmm", "property": "band gap", "method": {"name": "HSE06, without phonons or spin–orbit coupling", "program": "dft", "known_error": "In our tests HSE06 closed several narrow gaps, of up to 0.3 eV, and an optical one of 0.75 eV. A zero can also be false where the real crystal has a lower symmetry."}, "notes": ["The remaining notes are on the crystal's structure and ground state.", "r²SCAN leaves the 4f electron of trivalent Ce at the Fermi level, which can make an insulator a metal. A partly filled 4f shell has several states in r²SCAN, and a calculation can end in one that is up to 0.1 eV per atom above the lowest.", "r²SCAN can give a metal moments that are too large, or that the real one lacks, and can choose the wrong order."], "caution": "The crystal's structure or ground state is in some doubt; see the notes after the results.", "structure": {"cell": {"a": 4.385, "b": 13.661, "c": 4.396}, "sites": [["Ce", "2a", 0, 0, 0], ["Au", "4i", 0, 0.3253, 0], ["Au", "4j", 0, 0.1742, 0.5], ["Si", "4j", 0, 0.413, 0.5]], "relaxed_in": "r²SCAN", "starting_structure": "a calculated one from the Materials Project"}, "values": {"band_gap_eV": 0.0}, "ground_state": {"method": "r²SCAN", "program": "dft", "energy_above_hull_meV_per_atom": 0, "band_gap_eV": 0.0, "band_gap_with_spin_orbit_eV": 0.0, "magnetic_order": "ferromagnetic", "kind_of_order_is_decided_in_this_method": false}, "notes_on_the_results": {"notes": ["Neither spin has a gap at the Fermi level in HSE06.", "The remaining notes are on the crystal's structure and ground state.", "The magnetic order is undecided, since the lowest states are too close to rank with confidence."]}, "run_times": {"this_property": ["HSE06 single point with band energies, 2 runs (7 atoms, 120 k-points, bands at 10 k-points, spin-polarised): 3.9 to 4.5 min each on 16 vCPUs (AMD EPYC).", "PBEsol+U single point, 3 runs (7 atoms, 36 k-points, spin-polarised): 7 to 33 s each on 4 vCPUs (AMD EPYC), summing to 54 s.", "PBEsol+U search for the lowest filling of the orbitals (7 atoms, 36 k-points, spin-polarised, light settings): 14 s on 4 vCPUs (AMD EPYC).", "Together these used 2.3 vCPU-hours."]}}